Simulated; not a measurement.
{"formula": "Al2CrS4", "space_group": "Fd-3m", "property": "Bader charges", "method": {"name": "r²SCAN, with Bader's analysis of the density", "program": "our DFT code", "known_error": "In our tests on over 100 crystals, our DFT code's and VASP's mean charges of an element differed by 0.01 e in the median, and by about 0.3 e at most, in perchlorates, where our DFT code's match a calculation with all the electrons."}, "notes": ["A Bader charge is not an oxidation state: in a salt it's usually smaller, and in an alloy it also counts how the atoms share the space.", "Our own script averages the atoms' charges, and gives any maximum of the density on a bond between two like atoms of a non-metal or metalloid to those atoms.", "Electrons between the atoms, as in an electride, count as an atom's unless the density has a maximum there.", "The remaining notes are on the crystal's structure and ground state.", "Without a U, r²SCAN can turn an insulating sulfide or selenide with moments into a metal, as r²SCAN did GaV₄S₈ in our tests, though most such metals had no gap in HSE06 either.", "r²SCAN can give a metal moments that are too large, or that the real one lacks, and can choose the wrong order."], "caution": "The crystal's structure or ground state is in some doubt; see the notes after the results.", "values": {"mean_charges_e": {"Al": 2.36, "Cr": 1.21, "S": -1.48}, "mean_basin_volumes_Å3": {"Al": 4.7, "Cr": 14.0, "S": 26.2}}, "structure": {"origin_choice": 2, "cell": {"a": 10.086}, "sites": [["Al", "16c", 0, 0, 0], ["Cr", "8b", 0.375, 0.375, 0.375], ["S", "32e", 0.2398, 0.2398, 0.2398]], "relaxed_in": "r²SCAN", "starting_structure": "a guess, made by putting other elements into another crystal's structure, and relaxing or resizing it with learned potentials"}, "ground_state": {"method": "r²SCAN", "program": "our DFT code", "energy_above_hull_meV_per_atom": 76, "magnetic_order": "ferromagnetic"}, "notes_on_the_results": {"notes": ["The remaining notes are on the crystal's structure and ground state.", "Another structure of this formula, one from the Materials Project in space group Imma, lies 43 meV per atom below the crystal.", "The Cr ions lie on a symmetry axis and, by a rough count from the net moment, may have their d level partly filled. Uniform strains that split it led to no clearly lower state, but no run started from a Jahn–Teller distortion that alternates from ion to ion. So r²SCAN could have missed a gap that needs such a distortion, or an order of the orbitals or charges."]}, "run_times": {"this_property": ["Our DFT code, r²SCAN single point with Bader charges (14 atoms, 8×8×8 k-mesh, spin-polarised): 8 s on 16 vCPUs (AMD EPYC)."]}}